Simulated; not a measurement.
{"formula": "Ba2TaS4", "space_group": "I4/mmm", "property": "Bader charges", "method": {"name": "r²SCAN+rVV10, with Bader's analysis of the density", "program": "our DFT code", "known_error": "In our tests on over 100 crystals, our DFT code's and VASP's mean charges of an element differed by 0.01 e in the median, and by about 0.3 e at most, in perchlorates, where our DFT code's match a calculation with all the electrons."}, "notes": ["Sites are numbered by element in the order of the structure's list, and are given only where an element's atoms differ by 0.05 e or more.", "A Bader charge is not an oxidation state: in a salt it's usually smaller, and in an alloy it also counts how the atoms share the space.", "Our own script averages the atoms' charges, and gives any maximum of the density on a bond between two like atoms of a non-metal or metalloid to those atoms.", "Electrons between the atoms, as in an electride, count as an atom's unless the density has a maximum there.", "The values leave out spin–orbit coupling."], "caution": "The crystal's structure or ground state is in some doubt; see the notes after the results.", "structure": {"cell": {"a": 4.781, "c": 15.737}, "sites": [["Ba", "4e", 0, 0, 0.357], ["Ta", "2a", 0, 0, 0], ["S", "4c", 0, 0.5, 0], ["S", "4e", 0, 0, 0.1613]], "relaxed_in": "r²SCAN+rVV10", "starting_structure": "a calculated one from the Alexandria database"}, "values": {"mean_charges_e": {"Ba": 1.5, "Ta": 2.03, "S": -1.26}, "charges_of_unlike_sites_e": {"S1": -1.2, "S2": -1.31}, "mean_basin_volumes_Å3": {"Ba": 26.5, "Ta": 12.3, "S": 28.6}}, "ground_state": {"method": "r²SCAN+rVV10", "program": "our DFT code", "energy_above_hull_meV_per_atom": 29, "magnetic_order": "antiferromagnetic"}, "notes_on_the_results": {"notes": ["The remaining notes are on the crystal's structure and ground state.", "Only some starts reach its moments, and DFT often gives such a metal moments that the real one lacks, so this one's may not be real."]}, "run_times": {"this_property": ["Our DFT code, r²SCAN+rVV10 single point with Bader charges (14 atoms, 256 k-points, spin-polarised): 36 s on 16 vCPUs (AMD EPYC)."]}}